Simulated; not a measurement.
{"formula": "Pt2AgZn3", "space_group": "P4/mmm", "property": "relaxed structure and formation energy", "method": {"name": "r²SCAN", "program": "our DFT code", "known_error": "On alloys and other crystals with few anions or none in our tests, it missed measured formation enthalpies by 0.05 eV per atom and volumes by 1.5% on average. Its competing phases and elements may have used any of our builds. Put on one zero, their energies agreed within 0.13 meV per atom in nine of ten, but about one magnetic run in fifty ended in another state."}, "notes": ["A learned potential took the relaxation's first steps, and DFT finished it. No distortion of lower symmetry was looked for, except any that an order of spins or orbitals brings, so the crystal may be unstable against one.", "The values with spin–orbit coupling rest on a further run, with no atom moved. All the others leave it out. In our tests on six compounds, our DFT code and VASP differed by 0.01 eV per atom on average in the coupling's effect on the formation energy.", "The hull is built from a list of measured and predicted phases of these elements, in the same method. Most of those were relaxed by a learned potential and then loosely by DFT, which in a few left the potential's cell as it was.", "In our tests the cohesive energies of 22 transition metals missed by 0.4 eV per atom on average, and a compound carries its elements' errors in proportion.", "The states at the Fermi level are averaged over about 0.1 eV.", "A label such as Zn1 counts that element's sites, in the structure's order.", "The formation energy is relative to fcc Pt, fcc Ag and hcp Zn.", "Our list of phases has no other structure of this formula, so none was compared."], "values": {"formation_energy_eV_per_atom": -0.433, "energy_above_hull_meV_per_atom": 36, "cohesive_energy_eV_per_atom": 3.54, "band_gap_eV": 0.0, "states_at_fermi_level_per_eV_per_atom": 0.23, "unenhanced_sommerfeld_coefficient_mJ_per_K2_per_mol_of_atoms": 0.55, "density_g_per_cm3": 13.1, "volume_Å3_per_atom": 14.66, "magnetic_order": "none", "formation_energy_with_spin_orbit_eV_per_atom": -0.412, "band_gap_with_spin_orbit_eV": 0.0, "states_at_fermi_level_with_spin_orbit_per_eV_per_atom": 0.23, "dimensions_of_bonding": 3, "is_polar": false, "nearest_neighbours_Å": {"Pt–Zn": 2.64, "Ag–Zn": 2.81}, "neighbours": {"Pt": "8 Zn (4 at 2.64 and 4 at 2.67 Å) and 4 Pt at 2.86 Å [cuboctahedron]", "Ag": "8 Zn at 2.81 Å and 4 Ag at 2.86 Å [cuboctahedron]", "Zn1": "8 Pt at 2.67 Å and 4 Zn at 2.86 Å [cuboctahedron]", "Zn2": "4 Pt at 2.64 Å, 4 Ag at 2.81 Å and 4 Zn at 2.86 Å [cuboctahedron]"}, "shortest_distances_of_other_pairs_Å": {"Pt–Ag": 3.64}, "lowest_mixture_of_other_formulas": [{"formula": "Pt7Zn12", "space_group": "Pbam", "share_of_atoms": 0.633, "formation_energy_eV_per_atom": -0.542, "structure_is_from": "the Materials Project"}, {"formula": "PtZn", "space_group": "P4/mmm", "share_of_atoms": 0.2, "formation_energy_eV_per_atom": -0.632, "structure_is_from": "the Materials Project"}, {"formula": "Ag", "share_of_atoms": 0.167}], "energy_above_that_mixture_meV_per_atom": 36}, "structure": {"cell": {"a": 2.857, "c": 10.779}, "sites": [["Pt", "2g", 0, 0, 0.338], ["Ag", "1a", 0, 0, 0], ["Zn", "1d", 0.5, 0.5, 0.5], ["Zn", "2h", 0.5, 0.5, 0.1807]], "relaxed_in": "r²SCAN", "before_relaxation": {"source": "a calculated one from the Alexandria database", "space_group": "P4/mmm", "cell": {"a": 2.887, "c": 10.932}, "sites": [["Pt", "2g", 0, 0, 0.3384], ["Ag", "1a", 0, 0, 0], ["Zn", "1d", 0.5, 0.5, 0.5], ["Zn", "2h", 0.5, 0.5, 0.1812]]}}, "notes_on_the_results": {"notes": ["No lower state came from starting with parallel spins."]}, "run_times": {"relaxation_and_ground_state": ["The learned potential PET-MAD, first guess at the structure, which DFT may not use (6 atoms): 10 s on 4 vCPUs (Intel Xeon).", "Our DFT code, r²SCAN single point, 5 runs (6 atoms): from 7 s (392 k-points, light settings) to 11 s (972 k-points) on 4 vCPUs (AMD EPYC), summing to 45 s.", "Our DFT code, r²SCAN relaxation (6 atoms, 486 k-points, 6 steps): 17 s on 4 vCPUs (AMD EPYC).", "Our DFT code, r²SCAN relaxation (6 atoms, 972 k-points, 5 steps): 10 s on 16 vCPUs (AMD EPYC).", "Our DFT code, r²SCAN single point with band energies (6 atoms, 484 k-points, bands at 241 k-points): 20 s on 4 vCPUs (AMD EPYC).", "Our DFT code, r²SCAN single point with density of states (6 atoms, 200 k-points, 1,600-point k-mesh for the density of states): 15 s on 4 vCPUs (AMD EPYC).", "Our DFT code, r²SCAN+SOC single point with density of states (6 atoms, 200 k-points, 1,600-point k-mesh for the density of states): 15 s on 16 vCPUs (AMD EPYC).", "Together these used 14 vCPU-minutes."]}}